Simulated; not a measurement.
{"material": "amorphous SiO₂/largely crystalline HfO₂ with an oxide layer of Th", "family": "dipole layers between amorphous silica and largely crystalline hafnia", "design": {"dopant": "Th", "codopant": null, "share": 50}, "added_cations_1e14_per_cm2": {"Th": 7.26}, "method": "Learned potentials made this structure. NEP89 quenched the two films, and PET-MAD relaxed them, and then, with every mass set to 25 u, melted the middle of the stack at 5000 K, held it at 3200 K for 4.5 ps, cooled it to 1400 K in 9 ps and then to 100 K, and relaxed it. r²SCAN at 500 eV (PAW, Γ point, dipole correction) then relaxed it for up to 12 steps, towards 0.12 eV/Å. Atoms tagged 0 stayed where the potentials put them, and those tagged 2 moved as one body. The undoped stacks' and crystalline oxides' values were calculated beforehand in the DFT code, with the same PAW files. A threshold shift is the vacuum step of a blank, which is the same stack with a layer of HfO₂, less this stack's.", "check_against_measurements": "This method missed its check: for six elements, differences between mean shifts were 0.32 V off, where 0.25 was allowed and predicting no change gives 0.44. That supports a large change's direction, and not its size. The other quantities are unchecked. No measured shift was compared for Th.", "limits": "There is no silicon channel, gate metal or fixed charge, and the layer was put at the interface by hand. The potentials have no explicit long-range electrostatics. PET-MAD's energies favour large dipoles more than r²SCAN's do, so it probably exaggerates differences between layers. The slab's free faces can set its gap. The melt's height is fixed by an assumed volume for each oxide, which the added thickness mostly repeats.", "note": "This is one small glass. Its step scatters from glass to glass by 0.6 to 1.2 V, depending on the layer, so only the mean of many is a prediction. A state's shares are as the DFT code divides it among the atoms, and another division would give other shares.", "zero_of_the_shifts": "The blank only adds HfO₂ to HfO₂, which should shift nothing, yet its vacuum step lies 0.26 ± 0.05 V from that of the stack with no layer, for an unknown cause. So the zero of these shifts is unsure by about that much, and those from the blank were mostly more negative than the measured ones.", "threshold_shift_of_all_cells_V": {"mean": -0.469, "standard_error": 0.066, "cells": 127, "mean_from_the_stack_with_no_layer": -0.197}, "r2SCAN": {"vacuum_step_hafnia_less_silica_eV": -0.284, "slab_gap_eV": 3.835, "highest_filled_state_shares": {"Si": 0.0, "O": 0.89, "Hf": 0.03, "Th": 0.08}, "lowest_empty_state_shares": {"Si": 0.38, "O": 0.6, "Hf": 0.0, "Th": 0.02}, "threshold_shift_V": -1.321, "largest_force_left_eV_per_angstrom": 0.118, "dopants": {"Th": {"effective_coordination_number": 5.93, "oxygen_bond_angstrom": 2.35, "share_of_its_oxygens_on_Si": 0.32, "share_of_its_oxygens_on_Hf": 0.54}}, "Si_O_Si_bridges": 41, "oxygens_on_one_Si": 13, "O_O_bonds": 0}, "structure_from_the_learned_potentials": {"cell_angstrom": [10.5, 10.5, 30.0], "elements": "Si Si O O Si O O Si O Si Si Si O O O O Si Si O O O O Si O O O O O Si O Si O O O O O Si O Si O Si O O O O O O O O O Si O Si Si Si Si O Si O O O O O Si Si O O O O O O Si O Hf O Hf O O O O O O O O O Hf O Hf Hf O O O O O O Hf Hf O Hf Hf O O O O O O Hf Hf O Hf Hf Hf O O Hf O Hf O O Hf O Hf O O Hf Hf O Hf O O O O O O Hf O O O O Hf O Hf O O Th O Th O O O O O Th O Th O O O O O Th O Th O O Th Th O", "tags": "011000010001101000101101010110100101011010111000000101110001111011010101222121111121211212211212111121122221112122212222222212112221112211221111111111111111111111111111", "positions_angstrom": [[4.136, 7.156, 6.537], [6.621, 0.376, 13.867], [3.763, 1.1, 11.741], [8.192, 3.64, 8.855], [0.783, 10.255, 6.189], [3.46, 0.611, 9.221], [5.888, 6.121, 8.756], [8.028, 6.066, 14.382], [10.328, 5.417, 8.134], [1.398, 2.364, 6.682], [1.23, 7.497, 6.108], [5.834, 7.963, 14.212], [7.401, 7.55, 14.245], [1.045, 3.868, 6.258], [2.866, 3.078, 10.424], [9.166, 0.664, 9.054], [3.33, 0.616, 7.614], [4.938, 7.411, 9.152], [6.898, 5.646, 19.349], [4.761, 0.127, 7.074], [6.343, 1.169, 12.477], [8.638, 5.799, 15.862], [5.347, 4.935, 7.734], [6.135, 1.462, 15.001], [4.253, 4.158, 8.643], [8.159, 0.057, 14.123], [7.31, 9.97, 7.29], [1.203, 7.132, 10.216], [0.219, 8.499, 10.454], [4.71, 5.647, 6.418], [8.517, 3.386, 10.386], [0.608, 2.029, 8.063], [0.932, 1.259, 5.554], [0.693, 9.725, 9.445], [3.703, 7.352, 8.096], [4.148, 5.138, 11.328], [5.804, 9.42, 7.358], [5.444, 2.969, 10.806], [9.688, 4.643, 12.613], [8.168, 1.87, 6.908], [0.29, 0.785, 9.229], [9.794, 10.191, 6.785], [0.063, 8.978, 11.963], [1.141, 1.32, 10.551], [6.646, 0.378, 17.328], [0.265, 6.257, 5.665], [1.03, 7.616, 7.738], [5.348, 8.243, 6.29], [2.071, 10.156, 7.207], [5.714, 8.797, 8.862], [7.937, 3.423, 7.282], [8.906, 2.084, 11.112], [8.584, 0.428, 7.532], [2.789, 1.451, 10.482], [4.222, 3.933, 10.253], [4.033, 6.662, 11.964], [6.418, 3.913, 7.105], [10.377, 4.962, 6.572], [2.784, 7.264, 5.68], [4.356, 7.542, 10.644], [2.656, 8.894, 15.105], [8.632, 4.674, 11.284], [4.617, 3.027, 13.382], [0.256, 6.779, 8.902], [5.5, 1.16, 16.504], [0.276, 9.868, 14.442], [2.973, 2.084, 6.984], [9.532, 7.7, 9.541], [0.846, 8.879, 5.338], [0.662, 4.573, 12.044], [8.918, 4.305, 6.327], [5.042, 2.068, 12.15], [3.575, 0.246, 24.598], [10.195, 7.243, 23.135], [6.061, 1.994, 22.834], [8.628, 5.328, 20.468], [6.059, 5.493, 22.842], [5.132, 2.742, 16.805], [7.748, 0.458, 20.299], [9.965, 3.854, 20.99], [7.132, 8.565, 19.616], [9.859, 9.269, 18.772], [0.81, 8.992, 22.842], [7.8, 8.33, 16.938], [0.807, 5.494, 22.848], [7.542, 6.497, 17.539], [1.479, 1.808, 13.37], [2.282, 1.994, 24.226], [6.17, 10.319, 19.254], [8.824, 3.742, 24.603], [8.784, 1.999, 22.639], [4.529, 7.334, 20.969], [10.158, 0.203, 21.01], [3.537, 2.001, 22.642], [4.906, 0.092, 20.945], [10.195, 3.743, 23.132], [3.838, 1.968, 20.35], [1.259, 10.357, 17.287], [0.899, 0.214, 19.235], [9.04, 2.05, 20.456], [6.06, 8.992, 22.839], [1.892, 2.983, 15.765], [5.492, 1.88, 19.19], [3.536, 8.991, 22.646], [3.573, 3.743, 24.601], [8.782, 5.492, 22.646], [2.281, 5.492, 24.231], [3.792, 8.556, 16.725], [6.202, 5.152, 16.757], [8.8, 9.063, 20.497], [2.281, 8.992, 24.23], [3.478, 9.078, 20.505], [8.824, 0.246, 24.593], [8.822, 7.243, 24.605], [7.53, 8.992, 24.227], [1.749, 8.669, 19.672], [10.198, 0.244, 23.126], [6.382, 3.742, 24.652], [3.532, 5.492, 22.645], [7.532, 1.994, 24.223], [3.572, 7.242, 24.6], [4.948, 0.244, 23.128], [6.385, 0.245, 24.652], [1.132, 3.742, 24.658], [3.867, 5.52, 20.483], [7.53, 5.492, 24.23], [10.081, 1.472, 15.552], [5.606, 3.991, 15.158], [1.135, 0.244, 24.653], [1.132, 7.245, 24.662], [6.382, 7.244, 24.655], [10.143, 1.736, 18.835], [9.654, 7.194, 20.917], [2.675, 2.557, 18.89], [4.944, 3.743, 23.127], [8.784, 8.989, 22.644], [2.779, 6.986, 17.291], [4.562, 4.76, 18.764], [0.81, 1.995, 22.839], [4.945, 7.241, 23.129], [4.587, 3.721, 21.088], [6.366, 3.709, 18.513], [9.196, 6.009, 18.612], [1.028, 5.451, 14.766], [2.834, 4.343, 17.422], [0.062, 7.918, 16.24], [2.284, 4.136, 13.595], [7.616, 3.433, 20.139], [2.143, 5.661, 19.673], [5.715, 9.547, 13.871], [4.424, 9.208, 18.669], [5.23, 7.738, 15.688], [9.956, 1.069, 13.067], [9.287, 6.079, 13.319], [9.321, 9.785, 16.439], [4.165, 0.263, 16.37], [7.973, 3.307, 17.335], [5.171, 7.078, 13.036], [6.964, 4.912, 14.024], [9.459, 3.424, 13.68], [0.733, 7.069, 18.406], [2.46, 0.429, 20.501], [0.97, 7.653, 14.134], [2.66, 6.649, 12.789], [3.886, 4.833, 15.182], [9.854, 3.634, 16.233], [1.989, 0.736, 15.389], [0.691, 4.827, 17.518]]}, "structure_after_r2SCAN": {"cell_angstrom": [10.5, 10.5, 30.0], "elements": "Si Si O O Si O O Si O Si Si Si O O O O Si Si O O O O Si O O O O O Si O Si O O O O O Si O Si O Si O O O O O O O O O Si O Si Si Si Si O Si O O O O O Si Si O O O O O O Si O Hf O Hf O O O O O O O O O Hf O Hf Hf O O O O O O Hf Hf O Hf Hf O O O O O O Hf Hf O Hf Hf Hf O O Hf O Hf O O Hf O Hf O O Hf Hf O Hf O O O O O O Hf O O O O Hf O Hf O O Th O Th O O O O O Th O Th O O O O O Th O Th O O Th Th O", "tags": "011000010001101000101101010110100101011010111000000101110001111011010101222121111121211212211212111121122221112122212222222212112221112211221111111111111111111111111111", "positions_angstrom": [[4.136, 7.156, 6.537], [6.666, 0.272, 13.753], [3.796, 1.004, 11.7], [8.192, 3.64, 8.855], [0.783, 10.255, 6.189], [3.46, 0.611, 9.221], [5.888, 6.121, 8.756], [8.075, 6.002, 14.279], [10.328, 5.417, 8.134], [1.398, 2.364, 6.682], [1.23, 7.497, 6.108], [5.873, 7.888, 14.161], [7.443, 7.485, 14.157], [1.045, 3.868, 6.258], [2.891, 3.044, 10.45], [9.166, 0.664, 9.054], [3.33, 0.616, 7.614], [4.938, 7.411, 9.152], [6.884, 5.638, 19.232], [4.761, 0.127, 7.074], [6.391, 1.052, 12.352], [8.666, 5.72, 15.76], [5.347, 4.935, 7.734], [6.216, 1.383, 14.875], [4.253, 4.158, 8.643], [8.199, -0.073, 14.002], [7.31, 9.97, 7.29], [1.175, 7.161, 10.219], [0.182, 8.533, 10.407], [4.71, 5.647, 6.418], [8.51, 3.361, 10.381], [0.608, 2.029, 8.063], [0.932, 1.259, 5.554], [0.695, 9.735, 9.39], [3.703, 7.352, 8.096], [4.211, 5.087, 11.31], [5.804, 9.42, 7.358], [5.47, 2.881, 10.724], [9.733, 4.6, 12.548], [8.168, 1.87, 6.908], [0.286, 0.797, 9.223], [9.794, 10.191, 6.785], [-0.008, 9.067, 11.886], [1.144, 1.306, 10.544], [6.708, 0.353, 17.224], [0.265, 6.257, 5.665], [1.03, 7.616, 7.738], [5.348, 8.243, 6.29], [2.071, 10.156, 7.207], [5.714, 8.797, 8.862], [7.937, 3.423, 7.282], [8.92, 2.053, 11.082], [8.584, 0.428, 7.532], [2.792, 1.416, 10.495], [4.255, 3.884, 10.243], [4.059, 6.613, 11.94], [6.418, 3.913, 7.105], [10.377, 4.962, 6.572], [2.784, 7.264, 5.68], [4.355, 7.52, 10.635], [2.725, 8.858, 15.006], [8.623, 4.65, 11.27], [4.667, 2.927, 13.286], [0.256, 6.779, 8.902], [5.565, 1.112, 16.374], [0.349, 9.827, 14.376], [2.973, 2.084, 6.984], [9.521, 7.719, 9.485], [0.846, 8.879, 5.338], [0.681, 4.507, 11.914], [8.918, 4.305, 6.327], [5.091, 1.966, 12.069], [3.585, 0.258, 24.454], [10.205, 7.256, 22.99], [6.071, 2.006, 22.69], [8.612, 5.324, 20.337], [6.069, 5.505, 22.697], [5.151, 2.683, 16.656], [7.779, 0.469, 20.152], [9.974, 3.858, 20.853], [7.128, 8.56, 19.565], [9.857, 9.277, 18.638], [0.82, 9.004, 22.698], [7.778, 8.289, 16.863], [0.817, 5.507, 22.703], [7.544, 6.449, 17.415], [1.546, 1.732, 13.279], [2.292, 2.007, 24.082], [6.189, 10.304, 19.147], [8.834, 3.755, 24.458], [8.794, 2.011, 22.494], [4.548, 7.346, 20.834], [10.19, 0.224, 20.869], [3.547, 2.013, 22.498], [4.923, 0.093, 20.808], [10.205, 3.756, 22.987], [3.85, 1.978, 20.207], [1.352, 10.302, 17.195], [0.93, 0.206, 19.115], [9.077, 2.056, 20.302], [6.07, 9.005, 22.695], [1.916, 2.944, 15.647], [5.503, 1.859, 19.054], [3.546, 9.004, 22.501], [3.583, 3.756, 24.456], [8.792, 5.505, 22.502], [2.291, 5.505, 24.087], [3.827, 8.507, 16.634], [6.203, 5.119, 16.618], [8.813, 9.072, 20.369], [2.291, 9.004, 24.085], [3.488, 9.075, 20.375], [8.834, 0.258, 24.448], [8.832, 7.256, 24.46], [7.54, 9.004, 24.083], [1.747, 8.674, 19.571], [10.208, 0.256, 22.981], [6.392, 3.755, 24.508], [3.542, 5.505, 22.5], [7.542, 2.007, 24.078], [3.582, 7.255, 24.455], [4.958, 0.256, 22.984], [6.395, 0.258, 24.508], [1.142, 3.754, 24.514], [3.914, 5.527, 20.336], [7.54, 5.504, 24.085], [10.092, 1.414, 15.466], [5.673, 3.945, 15.04], [1.145, 0.257, 24.508], [1.142, 7.258, 24.518], [6.392, 7.256, 24.51], [10.163, 1.733, 18.66], [9.675, 7.198, 20.76], [2.716, 2.564, 18.739], [4.954, 3.756, 22.983], [8.794, 9.002, 22.5], [2.763, 6.953, 17.147], [4.58, 4.76, 18.614], [0.82, 2.008, 22.695], [4.955, 7.254, 22.984], [4.619, 3.723, 20.942], [6.366, 3.675, 18.381], [9.203, 5.933, 18.482], [1.095, 5.404, 14.653], [2.882, 4.352, 17.244], [0.049, 7.88, 16.181], [2.307, 4.054, 13.482], [7.652, 3.419, 19.962], [2.182, 5.666, 19.568], [5.735, 9.463, 13.788], [4.448, 9.181, 18.549], [5.279, 7.665, 15.64], [10.004, 0.979, 12.989], [9.356, 6.049, 13.244], [9.307, 9.763, 16.352], [4.243, 0.198, 16.237], [7.914, 3.232, 17.159], [5.203, 6.987, 13.007], [7.028, 4.847, 13.881], [9.534, 3.389, 13.622], [0.738, 7.023, 18.328], [2.486, 0.434, 20.364], [1.024, 7.593, 14.132], [2.666, 6.607, 12.71], [3.937, 4.756, 15.029], [9.874, 3.559, 16.199], [2.055, 0.692, 15.311], [0.744, 4.819, 17.394]]}, "run_times": ["melt and quench of 2 cells with the learned potential PET-MAD, 64 runs (168 atoms): 2,776 to 5,001 s each on 4 vCPUs (AMD EPYC, Intel Xeon).", "r²SCAN relaxation, 127 runs (168 atoms): 162 to 802 s each on 16 vCPUs (AMD EPYC, Intel Xeon).", "HSE06 single point, 4 runs (168 atoms): 509 to 933 s each on 16 vCPUs (AMD EPYC, Intel Xeon)."]}